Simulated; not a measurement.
{"formula": "Sr2CaS3", "space_group": "P-3m1", "property": "Bader charges", "method": {"name": "r²SCAN+rVV10, with Bader's analysis of the density", "program": "our DFT code", "known_error": "In our tests on over 100 crystals, our DFT code's and VASP's mean charges of an element differed by 0.01 e in the median, and by about 0.3 e at most, in perchlorates, where our DFT code's match a calculation with all the electrons."}, "notes": ["A Bader charge is not an oxidation state: in a salt it's usually smaller, and in an alloy it also counts how the atoms share the space.", "Our own script averages the atoms' charges, and gives any maximum of the density on a bond between two like atoms of a non-metal or metalloid to those atoms.", "The remaining notes are on the crystal's structure and ground state.", "The gap in r²SCAN+rVV10 is typically 20 to 30% too narrow, by our tests."], "structure": {"cell": {"a": 4.173, "c": 10.232}, "sites": [["Sr", "2d", "1/3", "2/3", 0.3278], ["Ca", "1a", 0, 0, 0], ["S", "1b", 0, 0, 0.5], ["S", "2d", "1/3", "2/3", 0.845]], "relaxed_in": "r²SCAN+rVV10", "starting_structure": "a calculated one from the Open Quantum Materials Database"}, "values": {"mean_charges_e": {"Sr": 1.51, "Ca": 1.53, "S": -1.52}, "mean_basin_volumes_Å3": {"Sr": 18.5, "Ca": 13.7, "S": 34.5}}, "ground_state": {"method": "r²SCAN+rVV10", "program": "our DFT code", "energy_above_hull_meV_per_atom": 12, "magnetic_order": "none"}, "run_times": {"this_property": ["Our DFT code, r²SCAN+rVV10 single point with Bader charges (6 atoms, 243 k-points): 9 s on 4 vCPUs (AMD EPYC)."]}}